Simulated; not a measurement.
{"material": "amorphous Si₄₄H₃₃N₂₃ at 2.154 g/cm³", "family": "covalent amorphous films", "design": {"base": "Si", "second": "N", "second_percent": 23, "third": "H", "third_percent": 33, "fourth": null, "fourth_percent": 0, "packing": 90}, "nominal_atomic_percent": {"H": 33.0, "N": 23.0, "Si": 44.0}, "method": "Learned potentials (NEPs) cooled 6 melts of about 130 atoms (starting temperature 2900 to 3600 K) at 6.4 to 31 K/ps, at the design's density. Of several coolings of each, the amorphous one of lowest energy was annealed by the learned potential PET-MAD. The amorphous ones were 6 from NEP89. r²SCAN+rVV10 then relaxed each glass's atoms at 0 K. Springs hindered gas molecules from forming while it was hot, and where there is Si they also hinder any O from bonding to C or H. The density is an input. So fast a quench leaves far more dangling bonds than a real film has, and the composition may really crystallise or unmix. VASP then calculated the cells in r²SCAN+rVV10 at one k-point, without spin. A cell counts as relaxed if no force is over 0.15 eV/Å. A learned potential proposes how the ions follow a strain or a field, and directions in which it slides are pinned. That can leave one cell's modulus a fifth too high. The moduli are Voigt's averages, an upper bound. Neighbours are counted within 0.4 Å of the sum of their covalent radii but not across four-membered rings, and their means are over the atoms other than hydrogen. The mean bond length averages each kind of bond's median, and leaves out bonds to hydrogen. The formation energy is from the elements' crystals and molecules, whose runs had their own cutoff and k-meshes, with no correction. The electrons' responses are plain r²SCAN's. The spectrum is of independent electrons on a finer mesh, with the empty bands raised by HSE06's shift. The index is at 633 nm, from ε∞ in a finite field, with that spectrum's dispersion. A defect's absorption can pull a cell's index below √ε∞.", "check_against_measurements": {"summary": "Against measurements on deposited films, at their measured densities, this method's mean error, and its root-mean-square error in a change, were: Young's modulus 15% high and 31% (9 cases, and 4 with no value); index 31% high and 76% (10 cases, and 7 with no value); dielectric constant κ 4% low and 23% (13 cases, and 1 with no value). Over amorphous materials of all sorts, they were 1% high and 2% for 50 bond lengths, and 1% high and 13% for 53 coordination numbers. The index did no better than predicting no change. No formation energy or thermal conductivity was compared.", "properties": {"Young's modulus": {"bar": "missed, with an error in a change of 31%, against a bar of 22% and 143% for predicting no change", "least_change_taken_as_resolved": "37%"}, "dielectric constant κ": {"bar": "missed, with an error in a change of 23%, against a bar of 15% and 40% for predicting no change", "least_change_taken_as_resolved": "27%"}, "mean bond length": {"bar": "missed, with an error in a change of 2.7% among films, against a bar of 2% and 22% for predicting no change", "least_change_taken_as_resolved": "4%"}, "mean coordination number": {"bar": "missed, with an error in a change of 13% (15% among films), against a bar of 10% and 69% for predicting no change", "least_change_taken_as_resolved": "17%"}}, "failed": {"refractive index": "an error in a change of 76%, against a bar of 3.5% and 18% for predicting no change"}}, "caution": "Some of these results are doubtful; see the notes after them.", "density_g_per_cm3": {"mean": 2.154, "standard_error": 0.0, "cells": 6}, "youngs_modulus_gpa": {"mean": 89.976, "standard_error": 2.564, "cells": 6}, "refractive_index": {"mean": 2.593, "standard_error": 0.071, "cells": 4}, "static_dielectric_constant": {"mean": 9.049, "standard_error": 0.444, "cells": 4}, "mean_coordination": {"mean": 3.63, "standard_error": 0.009, "cells": 6}, "mean_bond_length_angstrom": {"mean": 1.967, "standard_error": 0.004, "cells": 6}, "formation_energy_ev_per_atom": {"mean": -0.342, "standard_error": 0.006, "cells": 6}, "pressure_gpa": {"mean": 1.105, "standard_error": 0.633, "cells": 6}, "reuss_lower_bound_on_youngs_modulus_gpa": 84.114, "neighbours": {"H": {"N": {"number": 0.105, "median_distance_angstrom": 1.016}, "Si": {"number": 0.911, "median_distance_angstrom": 1.482}}, "N": {"H": {"number": 0.15, "median_distance_angstrom": 1.016}, "Si": {"number": 2.872, "median_distance_angstrom": 1.742}}, "Si": {"H": {"number": 0.683, "median_distance_angstrom": 1.482}, "N": {"number": 1.503, "median_distance_angstrom": 1.742}, "Si": {"number": 1.762, "median_distance_angstrom": 2.35}}}, "notes_on_the_results": {"remarks": ["Cell 2's response to a field is kept, but is doubtful. Its gap in r²SCAN is under 0.25 eV on the spectrum's finer mesh, and defect levels often inflate such a cell's ε∞, which here is 7.8.", "Where a cell's gap on that mesh is over 0.25 eV, ε∞ is 5.8, 6.1, 5.8.", "HSE06's highest filled and lowest empty levels at Γ, which may be a defect's, lie 1.16, 0.77, 1.44, 1.50 eV apart in the cells. It puts the six levels on each side of the gap 0.50 eV further apart, on average, than r²SCAN does.", "The cells' own indices are 2.520, 2.449, 2.766, 2.638.", "These cells' mean spectrum absorbs at the index's wavelength (α is about 60,000 cm⁻¹), so that figure is the real part."]}, "run_times": ["melt and quenches on learned NEPs in LAMMPS, and an anneal on PET-MAD-S 1.6, 6 runs (128 to 132 atoms): 6,730 to 8,401 s each on 4 vCPUs (AMD EPYC).", "r²SCAN+rVV10 relaxation in VASP, 6 runs (128 to 132 atoms): 716 to 2,628 s each on 16 vCPUs (AMD EPYC, Intel Xeon).", "r²SCAN response to a field in VASP, 4 runs (129 to 132 atoms): 1,563 to 2,623 s each on 16 vCPUs (AMD EPYC).", "r²SCAN+rVV10 force constants in VASP, 4 runs (129 to 132 atoms): 567 to 818 s each on 16 vCPUs (AMD EPYC, Intel Xeon).", "r²SCAN+rVV10 elastic constants in VASP, 6 runs (128 to 132 atoms): 946 to 2,854 s each on 16 vCPUs (AMD EPYC, Intel Xeon).", "HSE06 levels in VASP, 4 runs (129 to 132 atoms): 140 to 211 s each on 16 vCPUs (AMD EPYC).", "r²SCAN optical spectrum in VASP, 4 runs (129 to 132 atoms): 392 to 1,068 s each on 16 vCPUs (AMD EPYC, Intel Xeon)."]}